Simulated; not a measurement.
{"formula": "Ba2Pd2Sn", "space_group": "C2/c", "property": "Bader charges", "method": {"name": "r²SCAN, with Bader's analysis of the density", "program": "our DFT code", "known_error": "In our tests on over 100 crystals, our DFT code's and VASP's mean charges of an element differed by 0.01 e in the median, and by about 0.3 e at most, in perchlorates, where our DFT code's match a calculation with all the electrons."}, "notes": ["A Bader charge is not an oxidation state: in a salt it's usually smaller, and in an alloy it also counts how the atoms share the space.", "Our own script averages the atoms' charges, and gives any maximum of the density on a bond between two like atoms of a non-metal or metalloid to those atoms.", "Electrons between the atoms, as in an electride, count as an atom's unless the density has a maximum there.", "The values leave out spin–orbit coupling."], "caution": "The crystal's structure or ground state is in some doubt; see the notes after the results.", "structure": {"cell": {"a": 10.638, "b": 6.248, "c": 8.676, "beta": 103.37}, "sites": [["Ba", "8f", 0.1475, 0.1409, 0.1447], ["Pd", "8f", 0.1312, 0.369, 0.4984], ["Sn", "4e", 0, 0.6239, 0.25]], "relaxed_in": "r²SCAN", "starting_structure": "a calculated one from the Alexandria database"}, "values": {"mean_charges_e": {"Ba": 1.17, "Pd": -0.92, "Sn": -0.49}, "mean_basin_volumes_Å3": {"Ba": 27.6, "Pd": 26.6, "Sn": 31.8}}, "ground_state": {"method": "r²SCAN", "program": "our DFT code", "energy_above_hull_meV_per_atom": 44, "magnetic_order": "none"}, "notes_on_the_results": {"notes": ["The remaining notes are on the crystal's structure and ground state.", "The crystal lies 44 meV per atom above another structure of this formula, one built by analogy with a form of Sr₂Pd₂Al, in space group Fdd2."]}, "run_times": {"this_property": ["Our DFT code, r²SCAN single point with Bader charges (10 atoms, 320 k-points): 17 s on 16 vCPUs (Intel Xeon)."]}}